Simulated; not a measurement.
{"formula": "MnCr2Se2S2", "space_group": "F-43m", "property": "refractive index and optical absorption", "method": {"name": "r²SCAN by independent particles, moved to HSE06's gap, without excitons, local fields, phonons or spin–orbit coupling", "program": "dft", "known_error": "We have no test on magnets, and in our tests on 54 other crystals with direct gaps over 1.2 eV, it missed the refractive index measured below the gap by 3% on average."}, "notes": ["In a magnet one shift for all transitions is crude, and those within an ion's own shell, which colour many such crystals, are missing.", "HSE06 can open a false gap in a magnetic chalcogenide, pnictide or intermetallic compound of V, Cr, Fe, Co or Ni that is really a metal, or make a real gap far too wide: in one of our tests three times the measured one.", "The onsets share the error of HSE06's gap. In our tests on 44 magnetic insulators of 3d metals, HSE06 missed the measured gap, mostly an edge of absorption, by 0.7 eV on average, and was usually too wide.", "The remaining notes are on the crystal's structure and ground state.", "r²SCAN can choose the wrong magnetic order, or give one to a crystal that really has none."], "caution": "Some of these results are doubtful; see the notes after them.", "values": {"refractive_index_at_long_wavelengths": 2.87, "electronic_permittivity": 8.23, "refractive_index_at_589_nm": 3.5, "abbe_number": null, "onset_of_direct_absorption_at_1_per_μm_eV": 2.03, "onset_above_band_gap_eV": 0.54, "onset_of_direct_absorption_at_10_per_μm_eV": 2.33, "direct_absorption_at_589_nm_per_μm": 3.7, "efficiency_of_an_ideal_solar_cell_0.5_μm_thick_by_direct_absorption_percent": 14.9}, "structure": {"cell": {"a": 10.378}, "sites": [["Mn", "4a", 0, 0, 0], ["Mn", "4c", 0.25, 0.25, 0.25], ["Cr", "16e", 0.6203, 0.6203, 0.6203], ["Se", "16e", 0.8642, 0.8642, 0.8642], ["S", "16e", 0.3864, 0.3864, 0.3864]], "relaxed_in": "r²SCAN", "starting_structure": "a calculated one from the Materials Project"}, "ground_state": {"method": "r²SCAN", "program": "dft", "energy_above_hull_meV_per_atom": 11, "magnetic_order": "ferrimagnetic"}, "notes_on_the_results": {"notes": ["Every transition is moved up by 0.92 eV, which makes the least direct gap 2.03 eV, as in HSE06. The band gap in HSE06 is 1.50 eV, and without phonons nothing is absorbed between the two.", "The transition across r²SCAN's least direct gap, at X, is allowed: its Kane energy 2|p|²/m is 1.01 eV, as a mean over polarisations. That is summed over the 2 transitions within about 0.03 eV of the lowest.", "Up to 9 eV, the mean ε₂, smoothed, has peaks of 6.6 at 3.0 eV, 10 at 4.2 eV and 9.4 at 5.6 eV.", "Light of 589 nm lies above the direct gap, so the index there is the real part of a complex one, which we haven't tested and which can change fast with the wavelength. The index rises by 0.2441 from 656 to 486 nm, for an Abbe number of 10.2, which doesn't count, since the crystal absorbs at or near those wavelengths.", "Sunlight (AM1.5G) offers 29.1 mA/cm² above the band gap of 1.50 eV, of which a film 500 nm thick on a mirror, with no reflection at its front, absorbs 13.7 by direct transitions. With only the radiative loss of a perfect absorber with that gap, a film's efficiency would be 14.9%. With so indirect a gap a real film also absorbs with a phonon's help, as silicon does, and could be far more efficient.", "The remaining notes are on the crystal's structure and ground state.", "Without a U, the gap in r²SCAN of a compound with moments on an open d shell can be several times too narrow."]}, "run_times": {"this_property": ["HSE06 single point with band energies (14 atoms, 3×3×3 k-mesh, bands at 3 k-points, spin-polarised): 70 s on 16 vCPUs (AMD EPYC).", "r²SCAN single point with independent-particle optics, 2 runs (14 atoms, 5×5×5 k-mesh, spin-polarised): 76 s (1 k-point for the optics, 50 empty bands) and 7.8 min (85 empty bands) on 4 vCPUs (AMD EPYC).", "Together these used 55 vCPU-minutes."]}}